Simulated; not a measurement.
{"formula": "Y2IrCu2", "space_group": "C2/c", "property": "optical response and colour of a metal", "method": {"name": "r²SCAN", "program": "dft", "known_error": "In our tests on 21 metals, its reflectance near 633 nm missed the measured one by 4 percentage points in the median, but by 19 to 28 in copper, TiN and AuAl₂, and in an earlier test by 38 in VN."}, "notes": ["The spectrum is that of independent particles, without local fields or spin–orbit coupling. The free electrons' damping isn't calculated, but taken as 0.1 eV. The transitions between bands are smeared by 0.1 eV, and their lifetimes, which would smooth peaks and dips, are left out.", "A reflectance is a flat surface's at normal incidence, and the colour is that of its mirror reflection in daylight. They and ε are means over polarisations. The film is free-standing and has that mean ε, and the sunlight is AM1.5G. The sphere is far smaller than the wavelength, and a value for a range is a mean over photon energy.", "r²SCAN puts the filled d bands of Cu too high, so any transitions from them begin too low, in a true metal by some tenths of an eV.", "The lowest plasmon is taken as the first energy at which ε₁ rises through zero with an ε₂ under 2, or under 5 if that zero is sharp. The strongest peak of energy loss can lie far higher. Over 8 eV ε₁ often grazes zero, so the plasmon can be many eV wide, and another zero could have counted. Its energy hasn't been tested against measurement."], "values": {"unscreened_plasma_energy_of_free_electrons_eV": 2.79, "least_unscreened_plasma_energy_over_polarisations_eV": 2.19, "polarisation_of_plasmon_and_onset": "in the direction in which the crystal conducts best", "lowest_plasmon_eV": 13.34, "interband_onset_eV": null, "reflectance_percent": {"450 nm": 52, "550 nm": 51, "633 nm": 51, "650 nm": 51}, "permittivity_at_633_nm": {"ε1": 0.61, "ε2": 18}, "interband_ε2": {"0.5 eV": 64, "0.75 eV": 49, "1 eV": 36, "1.25 eV": 26, "1.5 eV": 22, "2 eV": 18, "3 eV": 14, "5 eV": 7.4}, "colour_CIELAB": {"L*": 77, "a*": 0, "b*": -1, "C*": 1}, "sunlight_absorbed_by_an_opaque_piece_percent": 43, "daylight_through_a_10_nm_film_percent": 25, "width_of_hyperbolic_range_eV": 0.0, "absorption_of_a_small_sphere_in_water_um2_per_um3": {"400 to 700 nm": 15, "700 to 1350 nm": 6.1}, "mean_interband_ε2_from_800_to_2500_nm": 38}, "structure": {"cell": {"a": 9.24, "b": 6.323, "c": 7.051, "beta": 111.5}, "sites": [["Y", "8f", 0.1739, 0.0812, 0.1591], ["Ir", "4e", 0, 0.7356, 0.25], ["Cu", "8f", 0.0781, 0.3744, 0.4421]], "relaxed_in": "r²SCAN", "starting_structure": "a calculated one from the Alexandria database"}, "ground_state": {"method": "r²SCAN", "program": "dft", "energy_above_hull_meV_per_atom": 66, "magnetic_order": "none"}, "notes_on_the_results": {"notes": ["The free electrons' plasma energy is 2.79 eV (3.3 at 25° from a, 2.7 at 46° from c and 2.2 along b). The plasmon is given for light polarised in the direction in which the crystal conducts best. That polarisation's ε₁ first rises through zero at 1.63 eV, but with an ε₂ of 18 that is too damped to count as a plasmon. The lowest zero that is sharp, or has little loss, is the plasmon at 13.34 eV.", "For light polarised in the direction in which the crystal conducts best, the ε₂ of the transitions between bands is already over 1 at 0.3 eV, the lowest energy that is looked at, so no onset is given. A clear window, in which it stays under 1 just above the plasmon, is looked for only where the plasmon lies under 5 eV.", "At 633 nm, by axis, ε is −2.0 + 19i nearly perpendicular to the ab plane, −1.1 + 22i along b and 4.9 + 13i at 6° from a. Depending on the polarisation, the reflectance runs from 41 to 56%, a contrast of 15 points.", "The absorption of a small sphere of it in water has no strong, clear peak between 0.5 and 5 eV, but rises to 72 μm² per μm³ by 5 eV. The sphere's plasmon needs ε₁ near −3.5 and a small ε₂.", "From 0.35 eV to 3.44 eV, ε₁ is negative for one polarisation and positive for another. But to count as hyperbolic it has to be larger in size than ε₂ in both, and no such range is 0.05 eV wide. Within that stretch it comes nearest at 2.76 eV, where ε is −5.7 + 14i at 9° from c and 5.0 + 14i nearly perpendicular to the bc plane."]}, "run_times": {"this_property": ["r²SCAN single point with independent-particle optics (10 atoms, 360 k-points, 164 bands, k·p interpolation between the k-points): 57 s on 16 vCPUs (AMD EPYC)."]}}